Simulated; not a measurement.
{"formula": "BiSBr", "space_group": "Pnma", "property": "lattice thermal conductivity", "of": {"temperature_K": 300}, "method": {"name": "the phonons' Boltzmann equation with three-phonon, four-phonon and isotope scattering, and wave-like tunnelling between branches, on forces from r²SCAN+rVV10", "program": "The DFT code, phono3py 4.13 and FourPhonon 1.3, with our own scripts for the force constants", "known_error": "In our test of r²SCAN+rVV10 near 300 K on 14 crystals of layers or chains, and none of molecules, it was typically a factor of 1.4 from the measured value, and mostly too high."}, "notes": ["The crystal is taken as perfectly ordered, and any mixing of its elements on one kind of site, as in a solid solution, would usually lower the conductivity, and greatly if their masses differ widely.", "The conductivity is a mean over directions, for the perfect lattice as it is at 0 K, whether or not that survives to this temperature.", "The force constants were fitted to the forces in 118 randomly displaced supercells, with Born charges found by perturbation theory with r²SCAN.", "Across weak bonds the value is the least sure: in three layered crystals, other random supercells moved it by 11 to 24%, and the ratio of the best direction to the worst by up to 37%.", "The strongest bonds set the cubic forces' share, which says little of a loosely held atom.", "The carriers' medians are weighted by the heat that each mode carries, and that of the free path needn't be the product of the other two. These medians follow whichever modes still carry the heat, so more scattering can raise them.", "The carriers' speed along a direction is only its part that way, and the figures that name no direction are of the mean.", "Branches are counted from the lowest at each wavevector.", "The phonons' mesh has 735 wavevectors, and a listed mode's share of the heat is that of all its equivalent wavevectors together. The modes nearest Γ also stand for the longer waves that the mesh misses, so their shares, and those of the lowest frequencies, depend on the mesh.", "Tunnelling between branches is in the conductivity, and is left out of the shares of the heat and of the medians.", "Wavevectors q are in the reciprocal axes of the conventional cell.", "The vibrations are calculated without spin–orbit coupling, which can shift them with such heavy atoms.", "The remaining notes are on the crystal's structure and ground state.", "Without spin–orbit coupling, the gap in r²SCAN+rVV10 of a compound of Pb, Bi or Po can be far wider than the real one, as it is in PbTe and Bi₂Te₃.", "With spin–orbit coupling a gap in r²SCAN+rVV10 is usually too narrow, so it needn't be nearer the real one than the gap without."], "values": {"conductivity_W_per_m_K": 1.2, "conductivity_by_axis_W_per_m_K": {"a": 0.57, "b": 2.3, "c": 0.66}, "isotopically_pure_conductivity_W_per_m_K": 1.2, "conductivity_in_100_nm_grains_W_per_m_K": 0.96, "conductivity_by_axis_within_one_100_nm_grain_W_per_m_K": {"a": 0.45, "b": 1.9, "c": 0.49}, "frequency_below_which_heat_is_carried_in_100_nm_grains_cm-1": {"50%": 38, "90%": 104}, "percent_of_heat_by_the_lowest_three_branches_in_100_nm_grains": 50, "lattice_thermal_diffusivity_mm2_per_s": 0.83, "isochoric_heat_capacity_MJ_per_m3_K": 1.44, "heat_carriers": {"median_free_path_nm": 9.9, "median_speed_km_per_s": 1.4, "median_lifetime_ps": 7.9, "percent_of_heat_capacity_that_carries_half_the_heat": 2.3}, "heat_carriers_along_the_best_direction": {"median_speed_km_per_s": 1.3, "median_lifetime_ps": 6.7, "percent_of_heat_capacity_that_carries_half_the_heat": 2.6}, "heat_carriers_along_the_worst_direction": {"median_speed_km_per_s": 0.83, "median_lifetime_ps": 16, "percent_of_heat_capacity_that_carries_half_the_heat": 0.43}, "frequency_below_which_heat_is_carried_cm-1": {"50%": 32, "90%": 100}, "percent_of_heat_by_frequency_cm-1": {"0 to 20": 30, "20 to 40": 31, "40 to 60": 14, "60 to 80": 9, "80 to 100": 5, "100 to 120": 4, "120 to 140": 1, "over 140": 5}, "percent_of_heat_by_branch": {"1": 20, "2": 18, "3": 21, "4": 5, "5": 4, "6": 3, "7 to 36": 30}, "modes_that_carry_the_most_heat": [{"branch": 3, "at": "q = (0, 1/15, 0)", "equivalent_wavevectors": 2, "frequency_cm-1": 17, "speed_km_per_s": 3.1, "lifetime_ps": 57, "percent_of_heat": 3.3}, {"branch": 3, "at": "q = (0, 1/15, 1/7)", "equivalent_wavevectors": 4, "frequency_cm-1": 22, "speed_km_per_s": 2.9, "lifetime_ps": 24, "percent_of_heat": 2.0}, {"branch": 3, "at": "q = (0, 0, 1/7)", "equivalent_wavevectors": 2, "frequency_cm-1": 11, "speed_km_per_s": 2.2, "lifetime_ps": 82, "percent_of_heat": 2.0}, {"branch": 1, "at": "q = (0, 1/15, 1/7)", "equivalent_wavevectors": 4, "frequency_cm-1": 9, "speed_km_per_s": 1.4, "lifetime_ps": 80, "percent_of_heat": 1.7}, {"branch": 2, "at": "q = (1/7, 1/15, 1/7)", "equivalent_wavevectors": 8, "frequency_cm-1": 15, "speed_km_per_s": 1.6, "lifetime_ps": 31, "percent_of_heat": 1.4}, {"branch": 3, "at": "q = (1/7, 1/15, 1/7)", "equivalent_wavevectors": 8, "frequency_cm-1": 24, "speed_km_per_s": 2.4, "lifetime_ps": 14, "percent_of_heat": 1.4}, {"branch": 1, "at": "q = (1/7, 1/15, 1/7)", "equivalent_wavevectors": 8, "frequency_cm-1": 12, "speed_km_per_s": 1.5, "lifetime_ps": 34, "percent_of_heat": 1.4}, {"branch": 3, "at": "q = (1/7, 1/15, 0)", "equivalent_wavevectors": 4, "frequency_cm-1": 20, "speed_km_per_s": 2.6, "lifetime_ps": 19, "percent_of_heat": 1.3}], "heat_capacity_weighted_anharmonic_linewidth_percent_of_frequency": 2.7, "cubic_forces_at_classical_thermal_displacements_percent_of_harmonic": 17, "four_phonon_percent_of_heat_carrying_phonons_scattering": 12, "tunnelling_percent_of_conductivity": 8}, "structure": {"cell": {"a": 8.23, "b": 4.06, "c": 9.821}, "sites": [["Bi", "4c", 0.1366, 0.25, 0.132], ["S", "4c", 0.3344, 0.25, 0.4483], ["Br", "4c", 0.0106, 0.25, 0.6742]], "relaxed_in": "r²SCAN+rVV10", "starting_structure": "a calculated one from the Materials Project"}, "ground_state": {"method": "r²SCAN+rVV10", "program": "dft", "energy_above_hull_meV_per_atom": 0, "magnetic_order": "none"}, "notes_on_the_results": {"notes": ["The conductivity would be 15% higher without four-phonon scattering, and 2% lower in the relaxation-time approximation.", "Our own correction for the longest sound waves, which phono3py's mesh samples poorly, gives 9% of the conductivity.", "The grains' walls are taken to scatter every phonon. The conductivity in grains includes 0.09 W/(m K) of tunnelling, which was calculated again with the walls' scattering added to the modes' widths. The values by axis within one grain include tunnelling.", "Tunnelling isn't calculated again for the mean values without four-phonon scattering and with one isotope of each element, but is held at 0.09 W/(m K).", "By the fitted force constants, the lowest optical mode at Γ is 28 cm⁻¹, moving the atoms mostly along b, with 88% of its kinetic energy on Bi; and the lowest mode of the waves that double the cell, at q = (1/2, 0, 0), is 20 cm⁻¹, moving the atoms mostly along b, with 80% of its kinetic energy on Bi and 12% on Br. Under 40 cm⁻¹ the fit can be off by tens of cm⁻¹, and can hide a weak instability. A mode can be low because its atoms are heavy, so these shares needn't show which atom is held most loosely.", "A separate calculation of its harmonic spectrum, by frozen waves, found no imaginary mode at its own wavevectors."]}, "run_times": {"this_property": ["Drawing of randomly displaced supercells: 2 s on 4 vCPUs (AMD EPYC).", "r²SCAN+rVV10 single point, 112 runs: from 6 s (60 atoms, 2 k-points) to 21 s (60 atoms, 2×2×2 k-mesh) on 16 vCPUs (AMD EPYC), summing to 21 min.", "r²SCAN+rVV10 single point, 10 runs: from 15 s (36 atoms, 3 k-points) to 20 s (48 atoms, 2 k-points) on 4 vCPUs (AMD EPYC), summing to 2.9 min.", "r²SCAN DFPT permittivity and Born charges with their ground state (12 atoms, 60 k-points, further k-points of its own for the field's response): 15 s on 16 vCPUs (Intel Xeon).", "phono3py and FourPhonon, phonon Boltzmann transport with three-phonon scattering and randomly sampled four-phonon processes, after a fit of force constants to given forces (12 atoms, 735 three-phonon q-points): 3.8 min on 16 vCPUs (AMD EPYC).", "Together these used 6.7 vCPU-hours."]}}